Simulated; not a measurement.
{"formula": "RuTe2", "space_group": "Pnnm", "property": "relaxed structure and formation energy", "method": {"name": "r²SCAN", "program": "our DFT code", "known_error": "On compounds other than oxides and halides in our tests, it missed measured formation enthalpies by 0.06 eV per atom and volumes by 1.6% on average. Its competing phases and elements may have used any of our builds. Put on one zero, their energies agreed within 0.13 meV per atom in nine of ten, but about one magnetic run in fifty ended in another state."}, "notes": ["A learned potential took the relaxation's first steps, and DFT finished it. No distortion of lower symmetry was looked for, except any that an order of spins or orbitals brings, so the crystal may be unstable against one.", "The values with spin–orbit coupling rest on a further run, with no atom moved. All the others leave it out. In our tests on six compounds, our DFT code and VASP differed by 0.01 eV per atom on average in the coupling's effect on the formation energy.", "The hull is built from a list of measured and predicted phases of these elements, in the same method. Most of those were relaxed by a learned potential and then loosely by DFT, which in a few left the potential's cell as it was.", "In our tests the cohesive energies of 22 transition metals missed by 0.4 eV per atom on average, and a compound carries its elements' errors in proportion.", "The formation energy is relative to hcp Ru and trigonal Te.", "The list of phases keeps few compounds that are far from stable, so others may well be bound, and the lowest mixture would then be lower."], "caution": "Some of these results are doubtful; see the notes after them.", "structure": {"cell": {"a": 5.334, "b": 6.441, "c": 4.039}, "sites": [["Ru", "2a", 0, 0, 0], ["Te", "4g", 0.2196, 0.3671, 0]], "relaxed_in": "r²SCAN", "before_relaxation": {"source": "a measured one from the Crystallography Open Database", "space_group": "Pnnm", "cell": {"a": 5.292, "b": 6.404, "c": 4.012}, "sites": [["Ru", "2a", 0, 0, 0], ["Te", "4g", 0.2181, 0.3676, 0]]}}, "values": {"formation_energy_eV_per_atom": -0.398, "energy_above_hull_meV_per_atom": 0, "cohesive_energy_eV_per_atom": 4.01, "band_gap_eV": 0.52, "gap_is_direct": false, "least_direct_gap_eV": 1.26, "density_g_per_cm3": 8.53, "volume_Å3_per_atom": 23.13, "magnetic_order": "none", "formation_energy_with_spin_orbit_eV_per_atom": -0.387, "band_gap_with_spin_orbit_eV": 0.46, "least_direct_gap_with_spin_orbit_eV": 1.26, "dimensions_of_bonding": 3, "is_polar": false, "nearest_neighbours_Å": {"Ru–Te": 2.64}, "neighbours": {"Ru": "6 Te (2 at 2.64 and 4 at 2.65 Å) [RuTe₆ octahedron, angles 81 to 99°]", "Te": "3 Ru (1 at 2.64 and 2 at 2.65 Å) and 1 Te at 2.90 Å"}, "lowest_mixture_of_other_formulas": [{"formula": "Te", "share_of_atoms": 0.667}, {"formula": "Ru", "share_of_atoms": 0.333}], "energy_above_that_mixture_meV_per_atom": -398}, "measured": ["Measured at an unlisted temperature: a = 5.292 Å, b = 6.404 Å and c = 4.012 Å (Zhao et al., Journal of the Less-Common Metals 113, 75, 1985; COD 1528256). The relaxed volume is 2.1% larger. In the measured cell, the relaxed fractional coordinates put every atom within 0.01 Å of its measured place.", "Measured on RuTe2 (phase not stated): band gap 0.25 eV (thermal gap).", "Measured on RuTe2 (phase not stated): band gap 0.25 eV.", "Measured on RuTe2 (pyrite, Pa-3): density 9.066 g/cm³.", "Measured on RuTe2 (Pa-3): formation enthalpy -121.1 kJ/mol, or -0.4184 eV/atom (powder, 298.15 K, Knudsen effusion mass spectrometry at 860-1030 K).", "Measured on RuTe2 (Pa-3): formation enthalpy -121.1 kJ/mol (powder, 298.15 K, Knudsen effusion mass spectrometry at 860-1030 K).", "Measured on RuTe2 (pyrite type, Pa-3): formation enthalpy -179 kJ/mol (298 K).", "Measured: volume 22.66 Å³/atom (diffraction)."], "repeats": [{"of": "relaxation and ground state", "report": ["VASP relaxed RuTe₂ again in r²SCAN, from our DFT code's structure but with its own starting spins, with VASP's own PAW files and energies of the elements. Our DFT code's values are in brackets.", "It has space group Pnnm, with a = 5.331 Å (5.334 Å), b = 6.437 Å (6.441 Å), c = 4.036 Å (4.039 Å), and no atom shifted by more than 0.002 Å within the cell.", "Formation energy: −0.405 eV per atom (−0.398).", "Volume: 23.08 Å³ per atom (23.13).", "Gap: 0.52 eV (0.52)."], "run_times": {"this_calculation": ["The learned potential PET-OMat, finite-difference Hessian to precondition DFT's relaxation (6 atoms): 7 s on 4 vCPUs (Intel Xeon)."]}}], "notes_on_the_results": {"notes": ["With a gap as narrow as this crystal's, r²SCAN can put the wrong valley lowest, as it does in Ge.", "Through its 6 Te, Ru shares edges with 2 Ru, and corners with 8 Ru (Ru–Te–Ru 123°).", "Another structure of this formula, a measured one (COD 9012341) in space group Pa-3, lies 11 meV per atom above the crystal.", "The relaxed crystal is itself among the listed phases, one from the Materials Project, and the Materials Project or the COD lists a sample in its space group.", "No moments survive from a start with parallel spins.", "The band gap is indirect, from a point near k = (0.36, 0, 0) to the zone-boundary point k = (0, 0.5, 0.5). The least direct gap lies at a point near k = (0, 0.3, 0). Here k is in the reciprocal axes of the conventional cell.", "Without spin–orbit coupling, a narrow gap in r²SCAN of a compound of Sb, Te, Hg or Tl can be too wide as well as too narrow."]}, "run_times": {"relaxation_and_ground_state": ["Our DFT code, r²SCAN single point, 4 runs (6 atoms): from 6 s (90 k-points) to 11 s (384 k-points) on 4 vCPUs, summing to 32 s.", "Our DFT code, r²SCAN relaxation (6 atoms, 144 k-points, 7 steps): 11 s on 4 vCPUs (AMD EPYC 9R45).", "Our DFT code, r²SCAN single point with band energies, 3 runs (6 atoms, 160 k-points): from 7 s (bands at 10 k-points) to 10 s (bands at 47 k-points) on 4 vCPUs (AMD EPYC), summing to 26 s.", "Our DFT code, r²SCAN+SOC single point with band energies (6 atoms, 90 k-points, bands at 16 k-points): 15 s on 4 vCPUs (AMD EPYC).", "Together these used 5.6 vCPU-minutes."]}}